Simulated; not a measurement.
{"property": "migration barrier of a dopant or an impurity", "host": "WS2", "host_structure": "bulk 2H", "guest": "Au", "defect": "interstitial Au", "charge": 1, "unpaired_electrons": 0, "choice_of_charge": "A rough first look in r²SCAN tried the charges +3, +1, 0 and −1, and set aside +3, for which it had no lowest form that held its carriers. This one was taken as the lowest of the rest over part of the gap. It needn't be the stable one at a given Fermi level.", "definition": "The highest point of the lowest path that was found on which the guest can travel without end in at least one direction, counted from the defect's lowest form (a form is a relaxed local minimum), at a fixed charge and spin. As for diffusion in equilibrium, the path needn't pass through that form, though a guest that starts there has to get out of it first. The guest may take a host atom's site while that atom stays beside it (within 3.3 Å for the lowest form, unless the path has a lower one, and about 4.7 Å on the way, or 0.3 Å more in the larger cell). It leaves out the energy to form the defect, and any trapping at others.", "method": "Plane-wave PAW DFT in our DFT code, on the host's measured lattice (Schutte et al., 1987, doi:10.1016/0022-4596(87)90057-0), with the supercell fixed and all atoms free, but for one far atom in each layer, whose two coordinates along the layer were fixed to keep the layers in register. Forms were relaxed from many starts and joined by climbing-image elastic bands, in r²SCAN at 420 eV, in 72 sites with one mean-value k-point. The search then went on from its low forms and hops in 192 sites with one mean-value k-point. In all it took 85 relaxations and 49 bands in r²SCAN. r²SCAN's barrier is from single points on the deciding structures, at 520 eV with 2×2×2 k-points. HSE06's adds to each of those the change from r²SCAN to HSE06 in the 72-site cell, where both relaxed the forms and the bands. HSE06 had no search of its own. The barrier has no spin polarisation. Single points at 420 eV, with the searches' k-points, then tested the lowest form and the highest saddle against r²SCAN's triplet and, if that lay under 2.5 eV above, against a start with opposite spins. Warnings about magnetism can come from those. A charged cell has a uniform background, and no correction, which would nearly cancel in a barrier. There is no zero-point, thermal, spin–orbit or added dispersion term.", "known_errors": "Against measured barriers of interstitials, r²SCAN missed 13 in covalent semiconductors, mostly silicon, by 0.11 eV on average (at worst 0.75 too low); 5 of H, Li and He in TiO₂, SnO₂ and In₂O₃ by 0.42 eV on average (at worst 1.15 too low); and 10 loosely measured ones, most in nitrides, by 0.43 eV on average (at worst 1.15 too low). HSE06 did about as well. None was of a halogen or in HfO₂, ZrO₂ or Al₂O₃, and a measured barrier can include trapping or be along a harder direction. The search can miss a lower form or path. A second one, with other random starts and twice the effort, moved 3 of 97 barriers by over 0.1 eV. VASP, on the same structures, came within 0.02 eV of 18 r²SCAN barriers of closed-shell defects in hosts with a gap, on average, and 0.11 at worst.", "doubts": ["Some of these results are doubtful; see the notes after them."], "migration_barrier_eV": {"r2SCAN": 0.29, "HSE06": 0.28}, "r2SCAN_barrier_is_for_travel": "within the (0 0 1) plane", "directions": {"about": "These are r²SCAN's as relaxed, and those by extent count from form A. Directions and planes are in the conventional cell, and stand for their equivalents, which together may span more dimensions than one path does. All but the lowest had a lighter search, and so are upper bounds.", "r2SCAN_barriers_by_extent_of_travel_eV": {"within the (0 0 1) plane": 0.3}}, "path": {"about": "Structures and energies here are r²SCAN's as relaxed, before the final single points, and energies count from form A. A letter stands for all of a form's copies by symmetry, and a hop may be taken either way. Up to five of the lowest forms are listed, with those on the path. Other atoms than those named may lie well off their sites.", "forms": {"A": {"r2SCAN_energy_eV": 0.0, "is": "Au between the sites. Nearest to the guest are 1 S at 2.17 Å and 3 S at 2.40 to 2.41 Å."}, "B": {"r2SCAN_energy_eV": 0.2, "is": "Au between the sites. Nearest to the guest are 6 S at 2.51 Å."}, "C": {"r2SCAN_energy_eV": 2.88, "is": "Au on a site of S, with a displaced S atom 2.3 Å from it. Nearest to the guest are 1 S at 2.34 Å and 3 W at 2.70 to 2.79 Å."}}, "hops": [{"hop": 1, "between": ["A", "A"], "largest_moves": "Au by 1.9 Å", "r2SCAN_energies_along_it_eV": [0.0, 0.16, 0.3, 0.16, 0.0], "is_the_highest": true}], "a_sequence_of_hops_that_repeats": [1], "at_the_highest_saddle": "Nearest to the guest are 2 S at 2.18 Å."}, "r2SCAN_as_relaxed_by_sites_in_the_supercell_eV": {"72": 0.4, "192": 0.3, "72, for the larger cell's form and saddle": 0.4}, "structures": {"about": "The cells are the host's measured ones. The atoms are those within 4.5 Å of the guest, in Å from it, as r²SCAN relaxed them. The saddle needn't lie beside the lowest form.", "space_group": "P6_3/mmc (194)", "conventional_cell_ang": [[3.153, 0.0, 0.0], [-1.577, 2.731, 0.0], [0.0, 0.0, 12.323]], "supercell_ang": [[12.612, 0.0, 0.0], [-6.306, 10.922, 0.0], [0.0, 0.0, 24.646]], "lowest_form": ["Au 0.00 0.00 0.00", "S 0.01 0.00 2.17", "S -1.71 -0.99 -1.38", "S 0.01 1.98 -1.37", "S 1.72 -0.98 -1.37", "W 0.01 0.00 -2.88", "S -3.12 -0.01 1.93", "S -1.56 -2.70 1.93", "S -1.55 2.72 1.93", "S 1.58 -2.70 1.93", "S 1.57 2.72 1.93", "S 3.14 -0.01 1.93", "S -3.15 1.82 -1.34", "S 0.01 -3.64 -1.34", "S 3.17 1.83 -1.34", "W -1.61 -0.94 3.56", "W 0.01 1.88 3.56", "W 1.63 -0.94 3.56", "W -3.18 0.02 -2.93", "W -1.57 -2.76 -2.93", "W -1.59 2.75 -2.93", "W 1.59 -2.76 -2.93", "W 1.61 2.75 -2.93", "W 3.19 0.02 -2.93"], "highest_saddle": ["Au 0.00 0.00 0.00", "S 0.85 -0.49 -1.95", "S -0.85 0.49 1.95", "S 2.35 0.44 1.71", "S -0.79 2.26 -1.71", "S -2.35 -0.45 -1.71", "S 0.79 -2.26 1.71", "W 0.81 -0.47 3.34", "W -0.81 0.47 -3.34", "S 0.77 3.17 1.68", "S -0.77 -3.17 -1.68", "S 2.36 2.25 -1.68", "S -2.37 -2.25 1.68", "W -0.80 2.35 3.31", "W 0.80 -2.35 -3.31", "W 2.43 0.48 -3.32", "W -2.43 -0.48 3.32", "S -2.36 3.18 1.67", "S 2.36 -3.18 -1.67", "S 3.94 -0.45 -1.67", "S -3.94 0.45 1.67"]}, "notes_on_the_results": {"doubts": ["r²SCAN's barrier changed by -0.10 eV from the smaller supercell to the larger, so it may not be converged in the cell's size. The larger has twice as many layers but is only 15% wider, so the guest is hardly more dilute along them."]}, "warnings_in_any_run_including_those_set_aside": {"cutoff_below_recommended": "The cutoff of 420 eV is below the recommended 500 eV.", "lost_moment": "An atom or the cell lost its initial magnetic moment.", "changed_spin": "The magnetic moment of an atom or the cell changed by 0.0 Bohr magnetons between two SCF runs.", "neb_end_point": "The last end point has a residual force of 0.0586 eV/Å, so the barrier from this end point is underestimated.", "neb_electronic_states": "The barrier may be based on energies from two different electronic states.", "no_starting_moments": "The calculation may have missed a lower-energy magnetic state."}, "run_times": ["a first look at one charge, with several r²SCAN relaxations side by side, in our DFT code (73 atoms): 408 s on 16 vCPUs (AMD EPYC).", "a stretch of the search, which is many r²SCAN relaxations and elastic bands, in our DFT code, 4 runs (73 to 193 atoms): 890 to 6,735 s each on 16 vCPUs (AMD EPYC).", "r²SCAN single point, in our DFT code, 2 runs (73 atoms): 13 to 25 s each on 16 vCPUs (AMD EPYC).", "r²SCAN single point, at the higher cutoff and on the finer mesh, in our DFT code, 3 runs (193 atoms): 253 to 296 s each on 16 vCPUs (AMD EPYC).", "relaxations in r²SCAN and then in HSE06, in our DFT code (73 atoms): 93 s on 16 vCPUs (AMD EPYC).", "elastic bands in r²SCAN and then in HSE06, with their ends' relaxations, in our DFT code, 2 runs (73 atoms): 288 to 350 s each on 16 vCPUs (AMD EPYC).", "HSE06 single point, in our DFT code (73 atoms): 66 s on 16 vCPUs (AMD EPYC).", "r²SCAN single points that test a closed shell against spin-polarised states, in our DFT code (193 atoms): 533 s on 16 vCPUs (AMD EPYC).", "r²SCAN and HSE06 single points that test a closed shell against spin-polarised states, in our DFT code, 2 runs (73 atoms): 393 to 450 s each on 16 vCPUs (AMD EPYC)."]}